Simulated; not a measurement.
{"formula": "LaNb3O9", "space_group": "C2/m", "property": "electric field gradients and quadrupole couplings", "method": {"name": "r²SCAN", "program": "dft", "known_error": "In our tests on 74 crystals, 83 quadrupole couplings of various elements lay typically 10% from the measured ones, and within 25% four times in five, though small ones can be far off."}, "notes": ["The gradients are for atoms at rest. Vzz is the tensor's principal value of largest size. A coupling is the size of eQVzz/h, for the isotope's tabulated quadrupole moment Q (Stone, IAEA, INDC(NDS)-0833, 2021). A site's number counts its element's sites in the structure's order.", "The remaining notes are on the crystal's structure and ground state.", "The gap in r²SCAN is typically 20 to 30% too narrow, by our tests."], "caution": "Some of these results are doubtful; see the notes after them.", "structure": {"cell": {"a": 16.696, "b": 5.537, "c": 9.747, "beta": 125.32}, "sites": [["La", "4i", 0.1696, 0, 0.0002], ["Nb", "4i", 0.0885, 0, 0.2489], ["Nb", "4i", 0.2413, 0, 0.7294], ["Nb", "4i", 0.4287, 0, 0.2601], ["O", "2a", 0, 0, 0], ["O", "2d", 0, 0.5, 0.5], ["O", "4i", 0.166, 0, 0.4947], ["O", "4i", 0.324, 0, 0.0041], ["O", "8j", 0.0093, 0.2386, 0.7678], ["O", "8j", 0.1641, 0.2432, 0.2298], ["O", "8j", 0.1734, 0.2488, 0.7681]], "relaxed_in": "r²SCAN", "starting_structure": "a calculated one from the Materials Project"}, "values": {"sites": {"La": {"Vzz_1e21_V_per_m2": -3.35, "asymmetry": 0.57, "isotope": "139La", "quadrupole_coupling_size_MHz": 16.7, "highest_NQR_line_MHz": 3.46}, "Nb1": {"Vzz_1e21_V_per_m2": 4.53, "asymmetry": 0.61, "Vzz_axis": "along b", "isotope": "93Nb", "quadrupole_coupling_size_MHz": 35.1, "highest_NQR_line_MHz": 5.66}, "Nb2": {"Vzz_1e21_V_per_m2": 3.18, "asymmetry": 0.7, "Vzz_axis": "at 23° to its shortest bond (to O)", "isotope": "93Nb", "quadrupole_coupling_size_MHz": 24.6, "highest_NQR_line_MHz": 3.93}, "Nb3": {"Vzz_1e21_V_per_m2": 5.34, "asymmetry": 0.29, "Vzz_axis": "at 55° to its shortest bond (to O)", "isotope": "93Nb", "quadrupole_coupling_size_MHz": 41.3, "highest_NQR_line_MHz": 6.84}, "O1": {"Vzz_1e21_V_per_m2": -3.29, "asymmetry": 0.31, "isotope": "17O", "quadrupole_coupling_size_MHz": 2.03, "highest_NQR_line_MHz": 0.599}, "O2": {"Vzz_1e21_V_per_m2": 1.66, "asymmetry": 0.14, "isotope": "17O", "quadrupole_coupling_size_MHz": 1.03, "highest_NQR_line_MHz": 0.307}, "O3": {"Vzz_1e21_V_per_m2": 0.46, "asymmetry": 0.7, "isotope": "17O", "quadrupole_coupling_size_MHz": 0.283, "highest_NQR_line_MHz": 0.079}, "O4": {"Vzz_1e21_V_per_m2": 2.62, "asymmetry": 0.93, "isotope": "17O", "quadrupole_coupling_size_MHz": 1.62, "highest_NQR_line_MHz": 0.435}, "O5": {"Vzz_1e21_V_per_m2": -1.98, "asymmetry": 0.96, "isotope": "17O", "quadrupole_coupling_size_MHz": 1.23, "highest_NQR_line_MHz": 0.327}, "O6": {"Vzz_1e21_V_per_m2": -2.19, "asymmetry": 0.65, "isotope": "17O", "quadrupole_coupling_size_MHz": 1.36, "highest_NQR_line_MHz": 0.381}, "O7": {"Vzz_1e21_V_per_m2": 2.51, "asymmetry": 0.71, "isotope": "17O", "quadrupole_coupling_size_MHz": 1.56, "highest_NQR_line_MHz": 0.432}}}, "ground_state": {"method": "r²SCAN", "program": "dft", "energy_above_hull_meV_per_atom": 26, "magnetic_order": "none"}, "notes_on_the_results": {"notes": ["By Löwdin's projections, Nb1's d orbitals hold 2.96 electrons, and dxy + dx²−y² − (dxz + dyz)/2 − dz² is +0.04, with z along the axis of Vzz; Nb2's d orbitals hold 2.97 electrons, and dxy + dx²−y² − (dxz + dyz)/2 − dz² is −0.01, with z along the axis of Vzz; Nb3's d orbitals hold 2.98 electrons, and dxy + dx²−y² − (dxz + dyz)/2 − dz² is +0.05, with z along the axis of Vzz. These counts move charge from anions to cations, so they compare only between sites with like neighbours, and to about 0.03 electron. A positive imbalance makes Vzz more positive, but uneven p orbitals, which aren't counted, often outweigh it.", "Where the asymmetry is near 1, Vzz's sign and axis say little.", "The remaining notes are on the crystal's structure and ground state.", "The crystal lies 26 meV per atom above another structure of this formula, one from Alexandria in space group P2_1/m."]}, "run_times": {"this_property": ["r²SCAN single point with electric field gradients (26 atoms, 120 k-points): 9 s on 16 vCPUs (AMD EPYC).", "r²SCAN single point (26 atoms, 120 k-points): 20 s on 16 vCPUs (Intel Xeon).", "Together these used 7.7 vCPU-minutes."]}}